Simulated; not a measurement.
{"formula": "Sm3TaO7", "space_group": "Cmcm", "property": "electric field gradients and quadrupole couplings", "method": {"name": "r²SCAN", "program": "our DFT code", "known_error": "In our tests on 74 crystals, 83 quadrupole couplings of various elements lay typically 10% from the measured ones, and within 25% four times in five, though small ones can be far off."}, "notes": ["The gradients are for atoms at rest. Vzz is the tensor's principal value of largest size. A coupling is the size of eQVzz/h, for the isotope's tabulated quadrupole moment Q (Stone, IAEA, INDC(NDS)-0833, 2021). A site's number counts its element's sites in the structure's order.", "Spin–orbit coupling is left out, which can move the gradients at and beside Ta. In our tests it moved some heavy elements' by next to nothing, and Bi's in Bi₂Se₃ by over half.", "Any hyperfine field from the 4f moments of Sm is left out.", "The remaining notes are on the crystal's structure and ground state.", "A measured crystal that otherwise matches it is reported with a distortion to a lower symmetry, which the calculated one lacks.", "Sm is calculated as trivalent, with its 4f electrons held in the core, so their moment and levels are left out. Its PAW file is pslibrary's, regenerated with an added f projector that was set by agreement with VASP.", "Sm's empty 4f level may really lie below the conduction band, and narrow the gap.", "The gap in r²SCAN is usually too narrow, unless a real 4f level lies inside it.", "With spin–orbit coupling a gap in r²SCAN is usually too narrow, so it needn't be nearer the real one than the gap without.", "The ground state's values with spin–orbit coupling are our DFT code's without it, plus the changes that VASP finds in r²SCAN, since our DFT code can't add it with our PAW files that hold 4f electrons in the core."], "caution": "Some of these results are doubtful; see the notes after them.", "values": {"sites": {"Sm1": {"Vzz_1e21_V_per_m2": null}, "Sm2": {"Vzz_1e21_V_per_m2": null}, "Ta": {"Vzz_1e21_V_per_m2": 30.7, "asymmetry": 0.44, "isotope": "181Ta", "quadrupole_coupling_size_MHz": 2356, "highest_NQR_line_MHz": 495}, "O1": {"Vzz_1e21_V_per_m2": -2.39, "asymmetry": 0.81, "Vzz_axis": "along a", "isotope": "17O", "quadrupole_coupling_size_MHz": 1.48, "highest_NQR_line_MHz": 0.404}, "O2": {"Vzz_1e21_V_per_m2": -1.83, "asymmetry": 0.09, "Vzz_axis": "along a", "isotope": "17O", "quadrupole_coupling_size_MHz": 1.13, "highest_NQR_line_MHz": 0.339}, "O3": {"Vzz_1e21_V_per_m2": -0.81, "asymmetry": 0.85, "Vzz_axis": "along a", "isotope": "17O", "quadrupole_coupling_size_MHz": 0.503, "highest_NQR_line_MHz": 0.136}, "O4": {"Vzz_1e21_V_per_m2": 1.69, "asymmetry": 0.66, "Vzz_axis": "at 63° to its shortest bond (to Ta)", "isotope": "17O", "quadrupole_coupling_size_MHz": 1.05, "highest_NQR_line_MHz": 0.293}}}, "structure": {"cell": {"a": 7.55, "b": 10.714, "c": 7.607}, "sites": [["Sm", "4a", 0, 0, 0], ["Sm", "8g", 0.2325, 0.2681, 0.25], ["Ta", "4b", 0, 0.5, 0], ["O", "4c", 0, 0.1355, 0.25], ["O", "4c", 0, 0.4393, 0.25], ["O", "4c", 0, 0.8705, 0.25], ["O", "16h", 0.1932, 0.3771, 0.5305]], "relaxed_in": "r²SCAN", "starting_structure": "a calculated one from the Materials Project"}, "ground_state": {"method": "r²SCAN", "program": "our DFT code", "energy_above_hull_meV_per_atom": 0, "magnetic_order_without_4f_moments": "none"}, "notes_on_the_results": {"notes": ["In 10²¹ V/m², Vzz comes out as +23.1 (asymmetry 0.99) at Sm1 and −17.1 (asymmetry 0.90) at Sm2. That isn't given as a value, since the 4f electrons are frozen as a round shell, which leaves out their own gradient.", "By Löwdin's projections, O1's p orbital along the axis of Vzz holds 1.69 electrons, and the two across it 1.66 each on average; O2's p orbital along the axis of Vzz holds 1.70 electrons, and the two across it 1.65 each on average; O4's p orbital along the axis of Vzz holds 1.65 electrons, and the two across it 1.67 each on average. These counts move charge from anions to cations, so they compare only between sites with like neighbours, and to about 0.03 electron. In our tests an imbalance of under 0.2 electron followed the gradient poorly.", "Where the asymmetry is near 1, Vzz's sign and axis say little.", "The remaining notes are on the crystal's structure and ground state.", "The ground state's band edges weren't searched for again with spin–orbit coupling, so its gap with that may be too wide."]}, "run_times": {"this_property": ["Our DFT code, r²SCAN single point with electric field gradients (22 atoms, 128 k-points): 24 s on 4 vCPUs (AMD EPYC).", "Our DFT code, r²SCAN single point (22 atoms, 128 k-points): 31 s on 4 vCPUs (AMD EPYC).", "Together these used 3.7 vCPU-minutes."]}}